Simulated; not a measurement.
{"formula": "Nb7Te12", "space_group": "C2/m", "property": "relaxed structure and formation energy", "method": {"name": "r²SCAN+rVV10", "program": "dft", "known_error": "On layered crystals in our tests, it missed measured formation enthalpies by 0.08 eV per atom and volumes by 1.9% on average. Its competing phases and elements may have used any of our builds. Put on one zero, their energies agreed within 0.13 meV per atom in nine of ten, but about one magnetic run in fifty ended in another state."}, "notes": ["A learned potential took the relaxation's first steps, and DFT finished it. No distortion of lower symmetry was looked for, except any that an order of spins or orbitals brings, so the crystal may be unstable against one.", "The values with spin–orbit coupling rest on a further run, with no atom moved and the spins started along c. All the others leave it out.", "The hull is built from a list of measured and predicted phases of these elements, in the same method. Most of those were relaxed by a learned potential and then loosely by DFT, which in a few left the potential's cell as it was.", "In our tests the cohesive energies of 22 transition metals missed by 0.4 eV per atom on average, and a compound carries its elements' errors in proportion.", "The states at the Fermi level are averaged over about 0.1 eV.", "A label such as Nb1 counts that element's sites, in the structure's order.", "The formation energy is relative to bcc Nb and trigonal Te.", "Our list of phases has no other structure of this formula, so none was compared.", "r²SCAN+rVV10 can give a metal moments that are too large, or that the real one lacks, and can choose the wrong order."], "caution": "Some of these results are doubtful; see the notes after them.", "values": {"formation_energy_eV_per_atom": -0.537, "energy_above_hull_meV_per_atom": 15, "cohesive_energy_eV_per_atom": 4.61, "band_gap_eV": 0.0, "states_at_fermi_level_per_eV_per_atom": 0.53, "unenhanced_sommerfeld_coefficient_mJ_per_K2_per_mol_of_atoms": 1.24, "density_g_per_cm3": 7.24, "volume_Å3_per_atom": 26.34, "magnetic_order": "antiferromagnetic", "kind_of_order_is_decided_in_this_method": false, "net_moment_μB_per_formula_unit": 0.0, "formation_energy_with_spin_orbit_eV_per_atom": -0.531, "band_gap_with_spin_orbit_eV": 0.0, "states_at_fermi_level_with_spin_orbit_per_eV_per_atom": 0.52, "dimensions_of_bonding": 2, "is_polar": false, "nearest_neighbours_Å": {"Nb–Te": 2.78}, "neighbours": {"Nb1": "6 Te at 2.78 Å and 2 Nb at 3.49 Å [NbTe₆ octahedron, angles 86 to 94°]", "Nb2": "6 Te (3 at 2.81 and 3 at 2.82 Å) and 1 Nb at 3.49 Å [NbTe₆ trigonal prism]", "Nb3": "6 Te (3 at 2.79 and 3 at 2.80 Å) [NbTe₆ trigonal prism]", "Te1 and Te4": "3 Nb at 2.80 to 2.81 Å", "Te2 and Te3": "4 Nb at 2.78 to 2.82 Å"}, "lowest_mixture_of_other_formulas": [{"formula": "NbTe2", "space_group": "C2/m", "share_of_atoms": 0.632, "formation_energy_eV_per_atom": -0.547, "structure_is_from": "the Materials Project"}, {"formula": "Nb3Te4", "space_group": "P6_3/m", "share_of_atoms": 0.368, "formation_energy_eV_per_atom": -0.561, "structure_is_from": "the Materials Project"}], "energy_above_that_mixture_meV_per_atom": 15}, "structure": {"cell": {"a": 6.427, "b": 11.131, "c": 14.154, "beta": 98.71}, "sites": [["Nb", "2a", 0, 0, 0], ["Nb", "4i", 0.0831, 0, 0.2491], ["Nb", "8j", 0.084, 0.3334, 0.2518], ["Te", "4i", 0.2042, 0, 0.6199], ["Te", "4i", 0.3002, 0, 0.8777], ["Te", "8j", 0.2113, 0.1705, 0.1223], ["Te", "8j", 0.2077, 0.3345, 0.6198]], "relaxed_in": "r²SCAN+rVV10", "before_relaxation": {"source": "a guess, made by putting other elements into a known structure and scaling its cell", "space_group": "C2/m", "cell": {"a": 6.546, "b": 11.338, "c": 14.551, "beta": 98.62}, "sites": [["Nb", "2a", 0, 0, 0], ["Nb", "4i", 0.0837, 0, 0.2499], ["Nb", "8j", 0.0831, 0.3332, 0.2477], ["Te", "4i", 0.2114, 0, 0.6297], ["Te", "4i", 0.2915, 0, 0.878], ["Te", "8j", 0.2075, 0.1662, 0.1219], ["Te", "8j", 0.2085, 0.3324, 0.6297]]}}, "notes_on_the_results": {"notes": ["Through its 6 Te, Nb1 shares faces with 2 Nb, and corners with 12 Nb (Nb–Te–Nb 134°). Through its 6 Te, Nb2 shares a face with 1 Nb, and edges with 6 Nb. Through its 6 Te, Nb3 shares edges with 6 Nb, and corners with 3 Nb (Nb–Te–Nb 134°).", "The strongest bonds, judged by their lengths, form layers, and the shortest contact between those is Te–Te at 3.96 Å.", "The magnetic order is undecided, since the lowest states are too close to rank with confidence."]}, "run_times": {"relaxation_and_ground_state": ["The learned potential PET-MAD, first guess at the structure, which DFT may not use (19 atoms): 10 s on 4 vCPUs (Intel Xeon).", "r²SCAN+rVV10 single point, 13 runs: from 10 s (19 atoms, 75 k-points, light settings) to 1.7 min (76 atoms, 20 k-points, spin-polarised, light settings) on 16 vCPUs (AMD EPYC), summing to 7.8 min.", "r²SCAN+rVV10 relaxation, 6 runs (spin-polarised): from 58 s (19 atoms, 80 k-points, 7 steps) to 6.5 min (76 atoms, 64 k-points, 4 steps) on 16 vCPUs (AMD EPYC), summing to 18 min.", "r²SCAN+rVV10 single point with band energies (38 atoms, 128 k-points, bands at 75 k-points, spin-polarised): 2.7 min on 16 vCPUs (AMD EPYC).", "r²SCAN+rVV10 single point with density of states (38 atoms, 25 k-points, 200-point k-mesh for the density of states, spin-polarised): 66 s on 16 vCPUs (AMD EPYC).", "r²SCAN+rVV10+SOC single point with density of states (38 atoms, 25 k-points, 200-point k-mesh for the density of states): 4.7 min on 16 vCPUs (AMD EPYC).", "Together these used 9.2 vCPU-hours."]}}